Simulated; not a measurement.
{"formula": "VCr3Al2", "space_group": "P4mm", "property": "band gap", "method": {"name": "HSE06, without phonons or spin–orbit coupling", "program": "dft", "known_error": "In our tests HSE06 closed several narrow gaps, of up to 0.3 eV, and an optical one of 0.75 eV. A zero can also be false where the real crystal has a lower symmetry."}, "notes": ["The remaining notes are on the crystal's structure and ground state.", "r²SCAN puts the magnetic metals Cr, Fe and Co too low in energy beside many of their compounds, so one that has been made can seem unstable, most of all where that element is among its competing phases.", "r²SCAN can give a metal moments that are too large, or that the real one lacks, and can choose the wrong order."], "values": {"band_gap_eV": 0.0}, "structure": {"cell": {"a": 3.047, "c": 8.826}, "sites": [["V", "1a", 0, 0, 0], ["Cr", "1a", 0, 0, 0.3601], ["Cr", "1b", 0.5, 0.5, 0.5052], ["Cr", "1b", 0.5, 0.5, 0.8598], ["Al", "1a", 0, 0, 0.6863], ["Al", "1b", 0.5, 0.5, 0.1796]], "relaxed_in": "r²SCAN", "starting_structure": "a guess, made by putting other elements into another crystal's structure, and relaxing or resizing it with learned potentials"}, "ground_state": {"method": "r²SCAN", "program": "dft", "energy_above_hull_meV_per_atom": 36, "band_gap_eV": 0.0, "magnetic_order": "ferrimagnetic"}, "notes_on_the_results": {"notes": ["Neither spin has a gap at the Fermi level in HSE06."]}, "run_times": {"this_property": ["HSE06 single point with band energies (6 atoms, 243 k-points, bands at 9 k-points, spin-polarised): 33 s on 16 vCPUs (AMD EPYC).", "HSE06 single point (6 atoms, 243 k-points, spin-polarised): 25 s on 16 vCPUs (AMD EPYC).", "Together these used 15 vCPU-minutes."]}}